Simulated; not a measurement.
{"subject": "Segregation of Si in place of Ni to the Σ5 (210)[001] symmetric tilt boundary of NiSi2 (fluorite)", "series": ["Guests in place of Ni at the Σ5 (210)[001] symmetric tilt boundary of NiSi2 (fluorite), in which the guest changes", "Si in place of Ni at the grain boundaries of NiSi2 (fluorite), in which the boundary changes"], "method": "Plane-wave PAW r²SCAN, at a cutoff of 480 eV, with no spin–orbit coupling, zero-point energy or entropy. The periodic cell has 252 sites and one guest for every 1.30 nm² of the boundary, 10.8 Å from its images. Its size is fixed, and its second boundary, whose atoms are held, is 12.9 Å away. The learned potential PET-MAD proposed forms at the boundary from 66 starts. r²SCAN relaxed 9 of those forms, mostly the likeliest to be lowest. The perfect crystal, in a cell of 96 sites, was searched likewise. A guest beside a vacancy wasn't tried, and a large one may lie lower there. Relaxations ran to 0.015 eV/Å, looser than the program's default, on 3 k-points with a Gaussian smearing of 0.25 eV. Each energy is a single point on 19 k-points, at a smearing of 0.15 eV, with a search for lower electronic states, extrapolated to no smearing. In those the program solves a few k-points and interpolates to the rest, which isn't its default, and the search's trials take a coarser mesh. The other cells' meshes are about as dense. The other methods are such single points on r²SCAN's lowest structures, scaled to their own volume of NiSi2: PBEsol (360 eV, lengths × 1.0007) and RPBE (360 eV, lengths × 1.0174). Neighbours are an element's atoms up to 1.25 times as far as its nearest. A segregation energy is a form's energy less that of the guest's lowest form in the perfect crystal, so a negative one means that the boundary binds it. Whether the guest would dissolve or precipitate isn't tested.", "known_errors": "In our tests on 6 cases in conducting compounds, twice the area moved the lowest segregation energy by 0.03 eV on average (3% of the mean size, and at most 0.05 eV), and the change in the work of separation by 0.02 eV on average (2% of the mean size, and at most 0.03 eV). Harder searches on other potentials found a form over 0.05 eV lower, in the bulk or at the boundary, in 1 of 20 random cases, and on the faces in 1 of 20. The wider cells were of NiAl, RuAl and TiN, the searches were in those, ZrN and TaN, and neither had a silicide or an antisite. ", "lab_check": "Too few measurements could be compared to pass or fail our segregation energies in conducting compounds. Against the only one, a loosely measured free energy in NiAl, r²SCAN bound the guest too strongly, by 438% of the measured size.", "clean_boundary": {"method": "r²SCAN", "crystal": "fluorite", "sigma": 5, "disorientation_deg": 36.87, "energy_J_m2": 0.953, "excess_volume_A": 0.22, "roomiest_hole_radius_A": 2.45, "roomiest_hole_radius_in_the_bulk_A": 2.33, "repeat_in_coincidence_cells": 2, "found_by": "A search of 6,243 trials on interatomic potentials, ranked by the learned PET-MAD, varied the grains' slide, the boundary's number of atoms and its repeat, at the crystal's composition. r²SCAN relaxed the lowest candidates, and this is the lowest of those that ended soundly, or the simplest that ties with it. Another form lies within 3% of its energy."}, "in_the_perfect_crystal": [{"form": "in place of Ni", "r²SCAN": {"site_without_the_guest": {"neighbours": "8 Si at a mean 2.33 Å", "Voronoi_volume_A3": 11.0}, "guest_to_neighbours_A": {"Si": [2.44, 2.44, 2.44, 2.44, 2.44, 2.44, 2.44, 2.44]}, "guest_Voronoi_volume_A3": 12.6, "largest_move_of_the_host_A": 0.11, "guest_Bader_charge_e": 0.21}}], "at_the_boundary": [{"form": "in place of Ni, 1.4 Å from the plane", "such_places_per_nm2": 1.54, "r²SCAN": {"site_without_the_guest": {"neighbours": "6 Si at a mean 2.40 Å and 3 Ni at a mean 2.51 Å", "Voronoi_volume_A3": 12.4}, "guest_to_neighbours_A": {"Ni": [2.28, 2.35, 2.43], "Si": [2.34, 2.54, 2.55, 2.58, 2.73, 2.75]}, "guest_Voronoi_volume_A3": 13.9, "largest_move_of_the_host_A": 0.28, "guest_Bader_charge_e": 0.23, "segregation_energy_eV": -1.57}}, {"form": "off its site, 1.3 Å from the plane, with one Ni site (the roomiest) left empty 2.3 Å away", "such_places_per_nm2": 1.54, "r²SCAN": {"site_without_the_guest": {"neighbours": "9 Si at a mean 2.49 Å", "Voronoi_volume_A3": 12.9}, "guest_off_that_site_A": 2.34, "guest_to_neighbours_A": {"Ni": [2.27, 2.43, 2.62], "Si": [2.35, 2.53, 2.6, 2.66, 2.74]}, "guest_Voronoi_volume_A3": 15.3, "largest_move_of_the_host_A": 2.41, "guest_Bader_charge_e": 0.27, "segregation_energy_eV": -1.54}}, {"form": "off its site, 2.1 Å from the plane, with one Ni site left empty 2.2 Å away", "such_places_per_nm2": 1.54, "r²SCAN": {"site_without_the_guest": {"neighbours": "7 Si at a mean 2.30 Å", "Voronoi_volume_A3": 11.6}, "guest_off_that_site_A": 2.19, "guest_to_neighbours_A": {"Ni": [2.26, 2.32], "Si": [2.36, 2.49, 2.58, 2.74, 2.79, 2.86]}, "guest_Voronoi_volume_A3": 15.0, "largest_move_of_the_host_A": 2.29, "guest_Bader_charge_e": 0.28, "segregation_energy_eV": -0.92}}, {"form": "in place of Ni, on the plane", "such_places_per_nm2": 1.54, "r²SCAN": {"site_without_the_guest": {"neighbours": "8 Si at a mean 2.45 Å and 1 Ni at a mean 2.59 Å", "Voronoi_volume_A3": 12.6}, "guest_to_neighbours_A": {"Ni": [2.32], "Si": [2.42, 2.43, 2.49, 2.5, 2.52, 2.57, 2.85]}, "guest_Voronoi_volume_A3": 14.1, "largest_move_of_the_host_A": 0.32, "guest_Bader_charge_e": 0.09, "segregation_energy_eV": -0.87}}, {"form": "in place of Ni, 1.6 Å from the plane", "such_places_per_nm2": 1.54, "r²SCAN": {"site_without_the_guest": {"neighbours": "7 Si at a mean 2.29 Å", "Voronoi_volume_A3": 11.7}, "guest_to_neighbours_A": {"Si": [2.33, 2.35, 2.4, 2.42, 2.46, 2.5, 2.62]}, "guest_Voronoi_volume_A3": 14.0, "largest_move_of_the_host_A": 0.22, "guest_Bader_charge_e": 0.09}}, {"form": "in place of Ni, 1.6 Å from the plane", "such_places_per_nm2": 1.54, "r²SCAN": {"site_without_the_guest": {"neighbours": "7 Si at a mean 2.29 Å", "Voronoi_volume_A3": 11.6}, "guest_to_neighbours_A": {"Si": [2.32, 2.35, 2.38, 2.38, 2.46, 2.57]}, "guest_Voronoi_volume_A3": 14.8, "largest_move_of_the_host_A": 0.78, "guest_Bader_charge_e": 0.27}}, {"form": "in place of Ni, 3.2 Å from the plane (the tightest site)", "such_places_per_nm2": 1.54, "r²SCAN": {"site_without_the_guest": {"neighbours": "7 Si at a mean 2.29 Å and 1 Ni at a mean 2.43 Å", "Voronoi_volume_A3": 10.7}, "guest_to_neighbours_A": {"Ni": [2.26], "Si": [2.36, 2.4, 2.4, 2.42, 2.44, 2.45, 2.46]}, "guest_Voronoi_volume_A3": 12.1, "largest_move_of_the_host_A": 0.23, "guest_Bader_charge_e": 0.2}}], "lowest_form": {"segregation_energy_eV": {"r²SCAN": -1.57, "PBEsol": -1.4, "RPBE": -1.27}, "agreement": "The methods agree on the sign. In r²SCAN, PBEsol and RPBE the boundary binds the guest. They span 0.30 eV, or 19% of the largest."}, "cohesion": {"method": "The cell is parted at the weakest cut that was found for the clean boundary (others may be as weak) by 13 Å of vacuum, with a dipole correction, and relaxed. The change in the work of separation is the guest's energy on the faces less that in its lowest form at the boundary (Rice and Wang's measure), so a positive one strengthens it and a negative one embrittles it. This is ideal brittle parting, with no plasticity, and it matters only as far as the guest gathers there. r²SCAN relaxed 3 of the potential's forms on the faces.", "lab_check": "Too few measurements could be compared to pass or fail our changes to cohesion in conducting compounds. r²SCAN had the right sign for 0 of 2 guests that mechanical tests find to strengthen NiAl's boundaries, or for 2 of 2 with the guest left where the cut finds it. No other compound was checked.", "doubts": ["Some of these results are doubtful; see the notes after them."], "with_the_guest_in_its_lowest_form_on_or_just_under_either_face": {"form": "in place of Ni, 1.0 Å beneath the outermost plane of a face, though open to the vacuum", "r²SCAN": {"site_without_the_guest": {"neighbours": "4 Si at a mean 2.33 Å and 2 Ni at a mean 2.50 Å"}, "guest_off_that_site_A": 0.73, "guest_to_neighbours_A": {"Ni": [2.38, 2.4], "Si": [2.48, 2.57, 2.65, 2.7, 3.07]}, "largest_move_of_the_host_A": 0.36, "guest_Bader_charge_e": 0.19, "change_in_work_function_eV": -0.03, "segregation_energy_eV": -2.4}, "change_in_work_of_separation_eV_per_guest": {"r²SCAN": -0.83, "PBEsol": -0.88, "RPBE": -0.65}, "at_this_coverage": {"r²SCAN": {"J_m2": -0.1, "percent_of_the_clean_work": -4.8}}, "agreement": "The methods agree on the sign. In r²SCAN, PBEsol and RPBE it lowers the work of separation of the boundary. They span 0.23 eV, or 26% of the largest."}, "with_the_guest_left_where_that_cut_finds_it": "the same form", "notes_on_the_results": {"doubts": ["Relaxed again without the guest, the host of the lowest form on the faces ends in another form, 0.18 eV below the clean parted cell in r²SCAN. The guest's energies there count from that host. If it takes that form only once the guest has gone, they're too high by as much."]}}, "structure": {"about": "The lowest form at the boundary, relaxed in r²SCAN, in Å, from the guest outwards. The boundary is normal to z.", "cell": [[10.772, 0.0, 0.0], [5.386, 12.044, 0.0], [0.0, 0.0, 25.739]], "atoms": "Si 0.00 0.00 0.00; Ni -1.38 0.51 1.74; Si 0.13 0.00 -2.34; Ni 1.30 -1.85 0.63; Ni 1.29 1.80 -0.99; Si 0.01 2.31 1.06; Si 2.55 0.05 -0.03; Si -0.17 -2.32 -1.12; Si -0.05 -1.29 2.41; Si -2.75 -0.02 0.01; Si -2.57 -2.35 -1.13; Si 2.65 2.36 1.04; Si 2.65 -2.28 -1.19; Ni 1.19 -1.98 -2.92; Si -0.04 1.17 3.54; Si -2.92 -0.03 -2.32; Si -2.73 2.33 1.09; Si 2.64 -1.25 2.37; Si -0.08 -3.70 1.06; Si -2.76 -1.26 2.40; Si -0.05 3.72 -1.19; Si -0.02 2.29 -3.30; Ni -1.40 0.49 -3.96; Ni 1.33 2.93 2.86; Ni -1.31 4.07 0.68; Ni 3.99 0.55 1.72; Si 4.01 -0.34 -1.86; Ni 1.29 -0.63 4.20; Ni -1.43 -3.09 2.89; Ni -4.01 1.77 -0.88; Ni -4.07 -1.88 0.61; Si 2.66 1.15 3.54; Si -2.74 1.18 3.52; Si 2.60 2.17 -3.24; Ni -1.25 -4.42 -0.99; Si -2.70 -3.72 1.03; Si 2.61 3.74 -1.20; Si 2.66 -3.83 0.94; Si -0.09 -1.32 -4.66; Si -2.86 2.24 -3.28; Si -2.83 3.87 -1.04; Si -0.14 -3.79 -3.29; Ni -1.52 4.01 -2.93; Ni -3.97 -2.01 -2.90; Si -0.07 -2.45 4.72; Si -5.32 0.04 -0.03; Si -0.03 4.78 2.39; Si 2.63 -1.30 -4.56; Si -2.73 -1.35 -4.65; Ni 4.01 0.45 -3.93; Si 2.67 -3.74 -3.30; Si -2.67 -3.91 -3.22; Ni 3.98 -3.09 2.81; Ni -1.40 1.81 5.32; Ni 4.03 4.17 0.62; Ni 1.20 -5.42 1.89; Si -0.06 1.11 -5.76; Ni -4.11 -0.60 4.17; Si -0.04 3.58 4.68; Si 2.65 -2.46 4.69; Si 5.36 2.34 1.06; Si 2.64 4.79 2.34; Si -2.77 -2.44 4.70; Si -0.06 0.01 5.98; Ni 1.29 2.87 -5.10; Si -2.75 4.84 2.29; Si -0.09 -4.84 3.60; Si -5.47 -2.31 -1.21; Si -5.44 -1.25 2.36; Si 1.20 5.70 -1.81; Ni -1.41 -3.19 -5.15; Si 2.66 1.08 -5.70; Ni 4.06 3.99 -2.93; Si 2.62 3.56 4.70; Si -2.74 1.10 -5.76; Si 5.32 1.18 3.53; Si -2.76 3.60 4.68; Si 2.62 -0.01 5.99; Si -2.76 0.03 5.94; Si -2.62 -6.01 -0.05; Si 2.63 -4.83 3.57; Si -0.08 4.73 -4.55; Ni 1.29 -0.68 -6.42; Si -2.79 -4.85 3.53; Si 5.40 2.14 -3.25; Si 5.44 3.69 -1.16; Si -5.49 -3.68 1.00; Ni -1.43 -1.82 6.45; Ni 3.97 1.79 5.33; Ni 1.29 -5.54 -3.95; Si -2.61 6.01 -2.23; Ni 1.29 -4.21 5.37; Ni -1.40 5.41 4.17; Ni -4.12 -5.46 1.70; Si 2.66 4.70 -4.56; Si -2.77 4.72 -4.64; Si -5.40 -1.34 -4.54; Ni -4.10 2.86 -5.16; Si -0.04 -2.52 -6.92; Si -5.45 -3.83 -3.25; Si 5.32 4.78 2.41; Si -0.09 2.43 7.17; Si -0.04 -4.94 -5.77; Si -5.47 -2.45 4.67; Ni -4.08 -0.70 -6.42; Si -0.05 3.52 -6.90; Ni 3.98 -1.84 6.45; Ni 1.27 4.19 6.46; Si 2.65 -2.50 -6.90; Ni 6.68 2.95 2.87; Ni -1.39 1.72 -7.55; Ni 3.93 5.39 4.19; Si -2.74 -2.54 -6.94; Si 5.32 1.06 -5.73; Ni 1.27 0.64 7.77; Si 5.32 3.57 4.69; Ni -4.08 -5.58 -3.92; Ni -4.13 -4.23 5.32; Si 2.63 2.40 7.13; Si 5.32 0.01 5.95; Si -0.06 -3.57 7.17; Si 2.64 -4.91 -5.75; Si -2.75 2.45 7.13; Si -2.77 -4.98 -5.72; Si -5.45 -4.85 3.51; Ni -6.84 -4.19 -1.24; Si 5.62 5.94 -0.04; Si 2.63 3.50 -6.91; Si -0.04 -0.05 -8.19; Si 5.13 5.95 -2.36; Si -2.73 3.51 -6.92; Si -5.74 -5.95 -0.04; Si -0.10 -1.18 8.33; Si -0.07 -6.00 5.94; Si 2.61 -3.58 7.19; Si -2.78 -3.60 7.12; Ni -1.40 5.35 -6.42; Si -0.08 6.02 5.98; Si 5.34 4.68 -4.65; Si 2.61 -0.05 -8.20; Si -2.74 -0.07 -8.18; Ni 3.97 1.69 -7.52; Ni -4.10 0.66 7.72; Si -2.78 -1.17 8.23; Ni 1.30 -4.30 -7.55; Si 2.64 -1.21 8.32; Si 2.63 -6.02 5.97; Si -2.78 -6.02 5.95; Ni -1.35 -1.89 -8.68; Ni -6.78 -3.15 -5.10; Si -5.45 -2.52 -6.91; Si 5.31 2.42 7.12; Ni 4.00 5.32 -6.44; Si -5.42 -4.94 -5.69; Si 5.33 3.49 -6.95; Ni -1.42 -5.36 7.72; Ni 1.25 -2.95 8.95; Ni -1.44 3.06 8.94; Ni -4.11 -4.33 -7.51; Si -0.06 4.81 8.33; Si -0.08 2.36 -9.36; Si -5.45 -3.62 7.13; Si -0.05 1.33 9.62; Ni 1.27 4.13 -8.70; Ni 3.97 -1.89 -8.70; Si 5.33 -0.08 -8.19; Si 2.64 4.81 8.25; Si -5.43 -1.21 8.24; Si 2.62 2.33 -9.32; Si 2.58 1.23 9.58; Si -2.72 2.34 -9.35; Si -2.79 4.84 8.33; Ni 8.03 6.01 0.04; Si -0.03 -3.68 -9.35; Ni -1.51 -0.49 9.95; Si -2.84 1.38 9.63; Ni 1.24 0.60 -10.04; Si -0.08 5.97 -8.20; Ni 6.65 4.21 6.44; Ni 3.97 3.02 8.93; Ni -4.11 -3.00 8.93; Si -2.72 -3.69 -9.28; Si 2.61 -3.66 -9.36; Si 2.63 5.94 -8.20; Si -0.07 -1.26 -10.54; Si -0.15 -4.64 9.63; Ni 4.07 -0.51 9.94; Ni -4.08 0.57 -9.99; Si -2.73 -1.25 -10.45; Si 2.60 -1.24 -10.50; Si 5.30 4.85 8.23; Si 5.36 2.33 -9.28; Si 2.64 -4.69 9.62; Si -2.67 -4.75 9.60; Si 5.41 1.27 9.60; Si -2.56 -2.47 10.53; Si 1.36 -2.20 11.06; Si -5.46 -3.69 -9.31; Si 5.35 5.95 -8.18; Ni 1.38 5.51 9.94; Ni -1.39 -5.45 -9.99; Si 2.47 3.53 10.65; Si -0.10 4.78 -10.50; Ni -1.40 2.96 -11.17; Ni -6.81 -5.38 7.77; Ni 1.29 -3.06 -11.17; Si -0.03 -0.22 11.66; Ni 6.73 4.13 -8.69; Si -1.33 3.82 11.06; Ni 1.29 1.70 11.65; Si -2.76 4.76 -10.54; Si 2.61 4.75 -10.59; Si -0.04 1.18 -11.88; Si 2.61 -0.21 11.68; Si -5.47 -1.28 -10.59; Si -5.50 -4.79 9.58; Ni 4.05 2.97 -10.97; Ni -4.03 -3.05 -10.96; Si -2.92 -0.15 11.72; Si -2.81 1.20 -11.83; Si 2.57 1.37 -11.89; Si -5.61 -2.50 10.65; Ni -1.46 -0.64 -12.27; Si 5.52 3.55 10.53; Si 5.35 4.77 -10.45; Si -0.12 -4.82 -11.83; Ni -1.56 -4.21 11.96; Ni 3.86 -0.50 -12.19; Ni -4.25 1.81 11.96; Si 8.04 5.98 -8.19; Si 5.31 1.21 -11.76; Si -5.38 -0.34 11.83; Si -2.77 -4.81 -11.76; Si -0.09 5.81 11.68; Si -0.21 -2.54 12.82; Si 2.65 -4.84 -11.88; Ni 6.57 5.53 9.95; Ni -6.83 -5.42 -10.04; Si -2.72 5.80 11.66; Si 0.22 3.47 12.85; Si 2.70 5.69 11.83; Si -3.02 -2.45 12.84; Si 2.91 -2.55 12.85; Ni 1.17 5.52 -12.19; Ni 2.60 3.54 -12.82; Si -2.90 3.48 12.82; Si -5.50 -4.65 -11.89; Si 5.16 5.87 11.72; Ni -6.79 -4.32 11.65; Ni -5.48 -2.48 -12.82; Si 5.06 3.57 12.84; Ni 6.62 5.38 -12.27"}, "run_times": ["relaxations with the learned potential PET-MAD, which propose the guest's sites, 3 runs (96 to 252 atoms): 89 to 2,009 s each on 16 vCPUs (AMD EPYC).", "r²SCAN relaxation, 2 runs (96 atoms): 52 to 83 s each on 8 vCPUs (AMD EPYC).", "r²SCAN single point, with a search for lower electronic states, in the DFT code, 2 runs (96 atoms): 371 to 416 s each on 8 vCPUs (AMD EPYC).", "PBEsol stresses of the perfect crystal, for its lattice, in the DFT code (3 atoms): 6 s on 16 vCPUs (AMD EPYC).", "PBEsol single point, with a search for lower electronic states, in the DFT code, 2 runs (96 atoms): 155 to 204 s each on 8 vCPUs (AMD EPYC).", "RPBE stresses of the perfect crystal, for its lattice, in the DFT code (3 atoms): 6 s on 16 vCPUs (AMD EPYC).", "RPBE single point, with a search for lower electronic states, in the DFT code, 2 runs (96 atoms): 173 to 210 s each on 8 vCPUs (AMD EPYC).", "r²SCAN relaxation, 18 runs (252 atoms): 11 to 25 s each on one H200.", "r²SCAN single point, with a search for lower electronic states, in the DFT code, 10 runs (252 atoms): 50 to 94 s each on one H200.", "r²SCAN relaxation (252 atoms): 14 s on one H100.", "r²SCAN single point, with a search for lower electronic states, in the DFT code (252 atoms): 55 s on one H100.", "PBEsol single point, with a search for lower electronic states, in the DFT code (252 atoms): 568 s on 16 vCPUs (AMD EPYC).", "PBEsol single point, with a search for lower electronic states, in the DFT code, 4 runs (252 atoms): 28 to 41 s each on one H200.", "RPBE single point, with a search for lower electronic states, in the DFT code (252 atoms): 589 s on 16 vCPUs (AMD EPYC).", "RPBE single point, with a search for lower electronic states, in the DFT code (252 atoms): 31 s on one H100.", "r²SCAN relaxation, 4 runs (252 atoms): 270 to 620 s each on 16 vCPUs (AMD EPYC, Intel Xeon).", "r²SCAN single point, with a search for lower electronic states, in the DFT code, 2 runs (252 atoms): 2,158 to 2,228 s each on 32 vCPUs (Intel Xeon).", "RPBE single point, with a search for lower electronic states, in the DFT code, 3 runs (252 atoms): 37 to 39 s each on one H200."]}